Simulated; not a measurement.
{"formula": "Ba4SiTeI2", "space_group": "P2/m", "property": "relaxed structure and formation energy", "method": {"name": "r²SCAN+rVV10", "program": "dft"}, "notes": ["A learned potential took the relaxation's first steps, and DFT finished it. No distortion of lower symmetry was looked for, except any that an order of spins or orbitals brings, so the crystal may be unstable against one.", "The values with spin–orbit coupling rest on a further run, with no atom moved. All the others leave it out.", "The hull is built from a list of measured and predicted phases of these elements, in the same method. Most of those were relaxed by a learned potential and then loosely by DFT, which in a few left the potential's cell as it was.", "A label such as Ba1 counts that element's sites, in the structure's order.", "Our list of phases has no other structure of this formula, so none was compared."], "caution": "Some of these results are doubtful; see the notes after them.", "structure": {"cell": {"a": 8.626, "b": 4.939, "c": 8.676, "beta": 109.12}, "sites": [["Ba", "2m", 0.2404, 0, 0.7846], ["Ba", "2n", 0.2227, 0.5, 0.2137], ["Si", "1a", 0, 0, 0], ["Te", "1e", 0.5, 0.5, 0], ["I", "1f", 0, 0.5, 0.5], ["I", "1g", 0.5, 0, 0.5]], "relaxed_in": "r²SCAN+rVV10", "before_relaxation": {"source": "a calculated one from the Alexandria database", "space_group": "P2/m", "cell": {"a": 8.723, "b": 4.973, "c": 8.88, "beta": 108.89}, "sites": [["Ba", "2m", 0.2396, 0, 0.7888], ["Ba", "2n", 0.221, 0.5, 0.2105], ["Si", "1a", 0, 0, 0], ["Te", "1e", 0.5, 0.5, 0], ["I", "1f", 0, 0.5, 0.5], ["I", "1g", 0.5, 0, 0.5]]}}, "values": {"formation_energy_eV_per_atom": -1.523, "energy_above_hull_meV_per_atom": 15, "cohesive_energy_eV_per_atom": 3.91, "band_gap_eV": 0.0, "states_at_fermi_level_per_eV_per_atom": 0.05, "unenhanced_sommerfeld_coefficient_mJ_per_K2_per_mol_of_atoms": 0.11, "density_g_per_cm3": 4.56, "volume_Å3_per_atom": 43.66, "magnetic_order": "none", "formation_energy_with_spin_orbit_eV_per_atom": -1.515, "band_gap_with_spin_orbit_eV": 0.0, "states_at_fermi_level_with_spin_orbit_per_eV_per_atom": 0.05, "dimensions_of_bonding": 3, "is_polar": false, "nearest_neighbours_Å": {"Ba–Si": 3.21, "Ba–Te": 3.44, "Ba–I": 3.6}, "neighbours": {"Ba1": "1 Si at 3.21 Å, 2 Te at 3.44 Å and 3 I (2 at 3.63 and 1 at 3.84 Å)", "Ba2": "2 Si at 3.30 Å, 1 Te at 3.47 Å and 3 I (1 at 3.60 and 2 at 3.75 Å)", "Si": "6 Ba (2 at 3.21 and 4 at 3.30 Å) [octahedron, angles 83 to 97°]", "Te": "6 Ba (4 at 3.44 and 2 at 3.47 Å)", "I1": "6 Ba (2 at 3.60 and 4 at 3.63 Å)", "I2": "6 Ba (4 at 3.75 and 2 at 3.84 Å)"}, "lowest_mixture_of_other_formulas": [{"formula": "Ba6SiTe2I3", "space_group": "C2/m", "share_of_atoms": 0.75, "formation_energy_eV_per_atom": -1.667, "structure_is_from": "Alexandria"}, {"formula": "Ba3SiI2", "space_group": "Fddd", "share_of_atoms": 0.188, "formation_energy_eV_per_atom": -1.344, "structure_is_from": "the Materials Project"}, {"formula": "BaSi", "space_group": "Cmcm", "share_of_atoms": 0.062, "formation_energy_eV_per_atom": -0.557, "structure_is_from": "the Materials Project"}], "energy_above_that_mixture_meV_per_atom": 15}, "notes_on_the_results": {"notes": ["The states at the Fermi level are averaged over about 0.1 eV. Its bands overlap so little that this average may be what gives it most of them, so they and the Sommerfeld coefficient are only rough.", "Through its 2 Te and 3 I, Ba1 shares edges with 8 Ba, and corners with 9 Ba (Ba–Te/I–Ba 81 to 180°). Through its 1 Te and 3 I, Ba2 shares edges with 5 Ba, and corners with 10 Ba (Ba–Te/I–Ba 81 to 180°). That count leaves out Si.", "The formation energy is relative to bcc Ba, diamond Si, trigonal Te and solid I₂.", "No moments survive from a start with parallel spins.", "Any gap is under 0.05 eV, as the valence and conduction bands touch or nearly do.", "With spin–orbit coupling any gap is at most 0.05 eV.", "Its bands, in r²SCAN+rVV10, touch or overlap only slightly, and that functional can close a real gap."], "on_the_method": {"known_error": "On compounds with a large volume per atom in our tests, it missed measured formation enthalpies by 0.06 eV per atom and volumes by 1.7% on average. Its competing phases and elements may have used any of our builds. Put on one zero, their energies agreed within 0.13 meV per atom in nine of ten, but about one magnetic run in fifty ended in another state."}}, "run_times": {"relaxation_and_ground_state": ["The learned potential PET-MAD, first guess at the structure, which DFT may not use (8 atoms): 12 s on 4 vCPUs (Intel Xeon).", "r²SCAN+rVV10 single point, 2 runs (8 atoms): 19 s (96 k-points, light settings) and 22 s (32 k-points, spin-polarised) on 4 vCPUs (Intel Xeon).", "r²SCAN+rVV10 single point (8 atoms, 96 k-points, spin-polarised, light settings): 14 s on 16 vCPUs (Intel Xeon).", "r²SCAN+rVV10 relaxation, 3 runs (8 atoms): from 10 s (120 k-points, 4 steps) to 20 s (250 k-points, 2 steps) on 16 vCPUs, summing to 49 s.", "r²SCAN+rVV10 single point with band energies, 2 runs (8 atoms, 120 k-points): 7 s (bands at 15 k-points) and 12 s (bands at 210 k-points) on 16 vCPUs.", "r²SCAN+rVV10 single point with density of states (8 atoms, 54 k-points, 432-point k-mesh for the density of states): 30 s on 16 vCPUs (Intel Xeon).", "r²SCAN+rVV10+SOC single point with density of states (8 atoms, 54 k-points, 432-point k-mesh for the density of states): 87 s on 16 vCPUs (AMD EPYC).", "r²SCAN+rVV10+SOC single point with band energies (8 atoms, 54 k-points, bands at 10 k-points): 15 s on 16 vCPUs (Intel Xeon).", "Together these used 61 vCPU-minutes."]}}